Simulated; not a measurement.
{"formula": "BaNiIrGa", "space_group": "R3m", "property": "plasma frequency and Fermi velocity", "method": {"name": "r²SCAN", "program": "The DFT code and BoltzTraP2 26.3.1", "known_error": "In our tests on 28 metals, its plasma frequencies missed the measured ones by 13% in the median and were mostly too high, most of all in the magnets Fe and FeSn, at 1.7 and 2.6 times the measured."}, "notes": ["BoltzTraP2 interpolated the bands from 1744 irreducible k-points. The sums over the Fermi surface are at 300 K, without spin–orbit coupling. The plasma frequency is Drude's, unscreened. All electrons are taken to have one mean free path λ, which isn't calculated. Correlations that make electrons heavier are left out."], "caution": "The crystal's structure or ground state is in some doubt; see the notes after the results.", "structure": {"cell": {"a": 4.267, "c": 16.942}, "sites": [["Ba", "3a", 0, 0, 0], ["Ni", "3a", 0, 0, 0.1873], ["Ir", "3a", 0, 0, 0.499], ["Ga", "3a", 0, 0, 0.8106]], "relaxed_in": "r²SCAN", "starting_structure": "a calculated one from the Alexandria database"}, "values": {"plasma_frequency_eV": 2.27, "rms_fermi_velocity_1e5_m_per_s": 2.69, "resistivity_times_mean_free_path_1e-16_ohm_m2": 29.8, "lowest_plasma_frequency_eV": 1.05, "highest_plasma_frequency_eV": 2.68, "resistivity_times_mean_free_path_along_best_axis_1e-16_ohm_m2": 21.9, "resistivity_times_mean_free_path_along_worst_axis_1e-16_ohm_m2": 108}, "ground_state": {"method": "r²SCAN", "program": "dft", "energy_above_hull_meV_per_atom": 66, "magnetic_order": "none"}, "notes_on_the_results": {"notes": ["The plasma frequency is 2.68 eV in the ab plane and 1.05 along c, with a root mean square of 2.27. On their own k-mesh, these sums have 0.61 states per eV and atom at the Fermi level.", "The resistivity times λ is 21.9 × 10⁻¹⁶ Ω m² in the ab plane and 108 along c, with a harmonic mean of 29.8.", "The remaining notes are on the crystal's structure and ground state.", "Spin–orbit coupling takes the ground state's density of states at the Fermi level from 0.67 to 0.90 per eV per atom. So large a change may come from a sharp peak, and is then unreliable."]}, "run_times": {"this_property": ["r²SCAN single point with band energies, 5 runs (4 atoms, 675 k-points): from 18 s (bands at 111 k-points) to 29 s (bands at 320 k-points) on 4 vCPUs (AMD EPYC), summing to 2.1 min.", "r²SCAN single point with band energies, 2 runs (4 atoms, 675 k-points): 9 s (bands at 765 k-points) and 26 s (bands at 1,744 k-points) on 16 vCPUs (AMD EPYC).", "BoltzTraP2, band interpolation and Boltzmann transport, 4 runs (4 atoms, 4 bands): from 5 s (111 irreducible k-points) to 24 s (1,744 irreducible k-points) on 4 vCPUs (AMD EPYC), summing to 40 s.", "Together these used 21 vCPU-minutes."]}}